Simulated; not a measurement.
{"material": "amorphous SiO₂/largely crystalline HfO₂ with an oxide layer of 50% Ho and 50% Tl", "family": "dipole layers between amorphous silica and largely crystalline hafnia", "design": {"dopant": "Ho", "codopant": "Tl", "share": 50}, "added_cations_1e14_per_cm2": {"Ho": 3.63, "Tl": 3.63}, "method": "Learned potentials made this structure. NEP89 quenched the two films, and PET-MAD relaxed them, and then, with every mass set to 25 u, melted the middle of the stack at 5000 K, held it at 3200 K for 4.5 ps, cooled it to 1400 K in 9 ps and then to 100 K, and relaxed it. r²SCAN in our DFT code at 500 eV (PAW, Γ point, dipole correction) then relaxed it for up to 12 steps, towards 0.12 eV/Å. Atoms tagged 0 stayed where the potentials put them, and those tagged 2 moved as one body. The undoped stacks' and crystalline oxides' values were calculated beforehand in our DFT code, with the same PAW files. A threshold shift is the vacuum step of a blank, which is the same stack with a layer of HfO₂, less this stack's. The learned potential is poor for open 4f shells, so it melted Y in place of Ho, and only the DFT relaxation tells the two apart. There Ho is trivalent, with its 4f electrons held in the core, so their levels are left out of the gap.", "check_against_measurements": "This method missed its check: for six elements, differences between mean shifts were 0.32 V off, where 0.25 was allowed and predicting no change gives 0.44. That supports a large change's direction, and not its size. The other quantities are unchecked. No measured shift was compared for Ho. No measured shift was compared for Tl.", "limits": "There is no silicon channel, gate metal or fixed charge, and the layer was put at the interface by hand. The potentials have no explicit long-range electrostatics. PET-MAD's energies favour large dipoles more than r²SCAN's do, so it probably exaggerates differences between layers. The slab's free faces can set its gap. The melt's height is fixed by an assumed volume for each oxide, which the added thickness mostly repeats.", "note": "This is one small glass. Its step scatters from glass to glass by 0.6 to 1.2 V, depending on the layer, so only the mean of many is a prediction. A state's shares are as our DFT code divides it among the atoms, and another division would give other shares.", "caution": "Some of these results are doubtful; see the notes after them.", "zero_of_the_shifts": "The blank only adds HfO₂ to HfO₂, which should shift nothing, yet its vacuum step lies 0.26 ± 0.05 V from that of the stack with no layer, for an unknown cause. So the zero of these shifts is unsure by about that much, and those from the blank were mostly more negative than the measured ones.", "threshold_shift_of_all_cells_V": {"mean": -0.807, "standard_error": 0.076, "cells": 126, "mean_from_the_stack_with_no_layer": -0.536}, "r2SCAN": {"vacuum_step_hafnia_less_silica_eV": -1.425, "slab_gap_eV": 3.826, "highest_filled_state_shares": {"O": 0.62, "Si": 0.01, "Hf": 0.03, "Ho": 0.01, "Tl": 0.33}, "lowest_empty_state_shares": {"O": 0.39, "Si": 0.0, "Hf": 0.6, "Ho": 0.0, "Tl": 0.0}, "threshold_shift_V": 0.254, "largest_force_left_eV_per_angstrom": 0.119, "dopants": {"Ho": {"effective_coordination_number": 4.63, "oxygen_bond_angstrom": 2.203, "share_of_its_oxygens_on_Si": 0.38, "share_of_its_oxygens_on_Hf": 0.62}, "Tl": {"effective_coordination_number": 4.94, "oxygen_bond_angstrom": 2.748, "share_of_its_oxygens_on_Si": 0.57, "share_of_its_oxygens_on_Hf": 0.43}}, "Si_O_Si_bridges": 45, "oxygens_on_one_Si": 6, "O_O_bonds": 0}, "structure_from_the_learned_potentials": {"cell_angstrom": [10.5, 10.5, 29.0], "elements": "O O O O O Si Si O O O O O O O Si O O Si O O O Si Si Si Si O O Si O O O Si O Si O O O O O O O Si O O O Si O Si O O Si Si O O Si O Si O O Si Si O O O Si O Si O O Si O Si Hf Hf Hf Hf Hf O O O O Hf O O Hf O Hf Hf Hf O O O O Hf O Hf O O O O O O O O O O O O O O O Hf Hf O Hf O Hf O O O Hf O Hf O O O O Hf O Hf O Hf Hf Hf O O O O O O O O O Hf Ho O O Tl O O Ho Ho O Tl O Tl O O Ho Tl", "tags": "1110111100111110000111101000101100000110110110000100000100101100011000012121212121222121221112221112222122112112122122121111221111112122122122111111111111111111", "positions_angstrom": [[3.206, 8.033, 13.229], [2.532, 8.776, 10.772], [2.111, 4.676, 10.061], [6.349, 4.383, 5.727], [6.926, 8.927, 9.304], [3.032, 7.559, 11.727], [1.65, 4.967, 11.644], [4.446, 7.02, 11.089], [3.03, 7.819, 6.079], [0.044, 4.913, 8.457], [10.366, 0.36, 9.868], [8.028, 3.684, 12.051], [7.778, 9.769, 11.865], [5.91, 4.926, 11.343], [2.932, 1.554, 10.602], [4.617, 9.996, 6.248], [5.6, 1.878, 5.733], [1.66, 4.864, 8.514], [2.139, 3.711, 7.481], [1.723, 6.597, 11.636], [7.152, 7.317, 11.315], [6.551, 3.426, 11.443], [2.529, 9.344, 9.283], [7.954, 4.515, 5.991], [5.897, 6.415, 10.711], [3.749, 8.804, 8.428], [10.024, 2.492, 7.413], [2.183, 3.877, 5.861], [6.604, 2.801, 9.937], [4.959, 3.397, 7.807], [1.472, 2.249, 10.649], [9.555, 3.452, 12.595], [3.728, 3.622, 5.431], [8.817, 10.15, 6.127], [9.662, 0.844, 5.396], [1.021, 2.878, 5.265], [1.15, 9.013, 8.426], [3.871, 2.44, 14.403], [6.244, 6.393, 9.13], [2.187, 6.271, 7.919], [0.084, 4.5, 11.865], [4.577, 1.58, 13.231], [5.723, 0.973, 8.206], [9.355, 8.562, 9.97], [2.736, 0.414, 9.477], [6.803, 7.678, 8.278], [1.872, 5.429, 5.452], [10.202, 9.527, 8.91], [5.679, 7.827, 7.109], [5.709, 2.511, 12.465], [5.149, 3.364, 6.179], [10.038, 2.383, 5.785], [9.385, 9.998, 7.629], [8.171, 4.303, 7.607], [5.798, 0.552, 6.624], [4.101, 2.452, 9.976], [9.48, 3.697, 8.355], [8.848, 3.365, 5.245], [9.904, 1.912, 12.085], [4.233, 8.568, 6.914], [7.823, 8.726, 10.68], [9.463, 2.911, 9.768], [7.244, 10.468, 6.244], [8.555, 5.945, 5.475], [9.135, 7.288, 6.194], [2.557, 4.496, 12.887], [5.363, 2.368, 8.979], [8.223, 7.359, 7.553], [0.26, 7.228, 6.372], [1.817, 6.752, 6.407], [8.934, 8.699, 5.393], [10.412, 1.822, 10.533], [0.924, 1.358, 23.319], [2.636, 10.176, 18.112], [3.519, 3.108, 22.234], [10.307, 8.094, 19.604], [8.767, 6.608, 22.211], [3.136, 6.601, 16.317], [2.402, 4.856, 21.938], [7.984, 9.746, 16.089], [7.648, 4.859, 21.926], [2.664, 6.789, 18.249], [4.89, 3.112, 23.707], [7.332, 10.102, 23.744], [6.184, 1.356, 23.33], [9.253, 10.021, 20.003], [3.52, 6.61, 22.231], [4.878, 4.717, 19.614], [8.765, 10.108, 22.21], [2.076, 3.105, 23.755], [0.813, 6.246, 18.987], [0.784, 3.326, 19.438], [6.67, 8.2, 18.238], [6.184, 4.858, 23.327], [10.134, 3.107, 23.686], [0.928, 4.855, 23.321], [5.436, 5.225, 15.442], [8.862, 3.114, 20.162], [9.293, 4.407, 17.691], [4.929, 1.364, 21.748], [4.93, 8.358, 21.747], [7.333, 6.608, 23.742], [2.075, 6.608, 23.747], [3.809, 10.12, 20.049], [7.648, 8.357, 21.923], [10.176, 1.361, 21.729], [3.6, 3.0, 20.134], [9.504, 8.566, 17.861], [10.177, 8.362, 21.731], [3.804, 1.447, 18.029], [6.063, 3.098, 19.315], [6.186, 8.355, 23.326], [6.133, 6.659, 16.612], [7.332, 3.109, 23.744], [0.928, 8.359, 23.318], [3.945, 6.754, 19.992], [3.517, 10.111, 22.23], [4.888, 10.111, 23.702], [5.75, 8.147, 15.251], [2.074, 10.108, 23.751], [2.339, 2.952, 18.286], [8.983, 6.61, 20.11], [5.048, 1.456, 19.657], [8.718, 1.253, 18.074], [10.135, 6.609, 23.685], [4.888, 6.609, 23.707], [0.338, 6.726, 15.726], [5.201, 8.565, 19.536], [2.385, 9.995, 16.197], [9.294, 7.893, 15.879], [3.261, 4.79, 18.379], [9.856, 4.814, 19.498], [8.766, 3.109, 22.211], [9.982, 1.526, 19.535], [2.401, 1.36, 21.936], [10.177, 4.856, 21.733], [9.612, 3.642, 14.179], [2.404, 8.362, 21.937], [4.927, 4.862, 21.748], [1.829, 3.591, 16.406], [10.132, 10.114, 23.684], [7.648, 1.357, 21.932], [6.315, 10.415, 19.345], [7.944, 9.889, 18.07], [3.465, 4.529, 14.91], [4.01, 8.496, 17.923], [8.852, 8.242, 14.012], [1.553, 1.364, 14.629], [8.04, 6.428, 16.179], [5.941, 5.684, 18.347], [10.396, 4.67, 15.915], [7.024, 9.538, 14.051], [1.21, 1.046, 18.519], [7.209, 3.148, 16.986], [1.632, 8.604, 18.934], [0.069, 9.17, 12.583], [5.216, 0.233, 13.83], [3.41, 1.157, 12.1], [3.616, 8.489, 15.226], [7.427, 5.818, 13.664]]}, "structure_after_r2SCAN": {"cell_angstrom": [10.5, 10.5, 29.0], "elements": "O O O O O Si Si O O O O O O O Si O O Si O O O Si Si Si Si O O Si O O O Si O Si O O O O O O O Si O O O Si O Si O O Si Si O O Si O Si O O Si Si O O O Si O Si O O Si O Si Hf Hf Hf Hf Hf O O O O Hf O O Hf O Hf Hf Hf O O O O Hf O Hf O O O O O O O O O O O O O O O Hf Hf O Hf O Hf O O O Hf O Hf O O O O Hf O Hf O Hf Hf Hf O O O O O O O O O Hf Ho O O Tl O O Ho Ho O Tl O Tl O O Ho Tl", "tags": "1110111100111110000111101000101100000110110110000100000100101100011000012121212121222121221112221112222122112112122122121111221111112122122122111111111111111111", "positions_angstrom": [[3.415, 7.922, 13.094], [2.569, 8.76, 10.743], [2.138, 4.671, 10.042], [6.349, 4.383, 5.727], [6.899, 8.974, 9.228], [3.064, 7.488, 11.624], [1.669, 4.981, 11.604], [4.381, 6.854, 10.901], [3.03, 7.819, 6.079], [0.044, 4.913, 8.457], [10.401, 0.358, 9.858], [8.094, 3.577, 12.059], [7.691, 10.008, 11.659], [6.052, 4.949, 11.391], [2.961, 1.563, 10.59], [4.617, 9.996, 6.248], [5.6, 1.878, 5.733], [1.66, 4.864, 8.514], [2.139, 3.711, 7.481], [1.69, 6.614, 11.583], [7.035, 7.478, 11.301], [6.619, 3.406, 11.43], [2.532, 9.353, 9.266], [7.954, 4.515, 5.991], [5.912, 6.407, 10.687], [3.749, 8.804, 8.428], [10.024, 2.492, 7.413], [2.183, 3.877, 5.861], [6.642, 2.847, 9.898], [4.959, 3.397, 7.807], [1.506, 2.264, 10.612], [9.63, 3.412, 12.578], [3.728, 3.622, 5.431], [8.817, 10.15, 6.127], [9.662, 0.844, 5.396], [1.021, 2.878, 5.265], [1.15, 9.013, 8.426], [4.014, 2.55, 14.332], [6.331, 6.369, 9.13], [2.187, 6.271, 7.919], [0.111, 4.488, 11.822], [4.616, 1.582, 13.202], [5.723, 0.973, 8.206], [9.326, 8.59, 9.968], [2.75, 0.417, 9.477], [6.803, 7.678, 8.278], [1.872, 5.429, 5.452], [10.202, 9.527, 8.91], [5.679, 7.827, 7.109], [5.784, 2.423, 12.39], [5.149, 3.364, 6.179], [10.038, 2.383, 5.785], [9.385, 9.998, 7.629], [8.171, 4.303, 7.607], [5.798, 0.552, 6.624], [4.141, 2.452, 9.982], [9.48, 3.697, 8.355], [8.848, 3.365, 5.245], [9.99, 1.882, 12.073], [4.233, 8.568, 6.914], [7.779, 8.841, 10.61], [9.48, 2.904, 9.767], [7.244, 10.468, 6.244], [8.555, 5.945, 5.475], [9.135, 7.288, 6.194], [2.607, 4.54, 12.825], [5.389, 2.376, 8.973], [8.223, 7.359, 7.553], [0.26, 7.228, 6.372], [1.817, 6.752, 6.407], [8.934, 8.699, 5.393], [10.452, 1.823, 10.504], [1.307, 1.513, 22.867], [2.972, 10.326, 17.727], [3.902, 3.263, 21.782], [10.66, 8.252, 19.15], [9.15, 6.763, 21.759], [3.41, 6.752, 15.916], [2.785, 5.012, 21.487], [8.337, 10.026, 15.689], [8.03, 5.014, 21.474], [3.012, 6.925, 17.835], [5.272, 3.267, 23.256], [7.715, 10.257, 23.292], [6.567, 1.512, 22.878], [9.612, 10.177, 19.558], [3.903, 6.765, 21.78], [5.283, 4.87, 19.175], [9.148, 10.263, 21.758], [2.459, 3.261, 23.303], [1.124, 6.384, 18.415], [1.145, 3.498, 19.036], [7.05, 8.42, 17.756], [6.567, 5.013, 22.876], [10.517, 3.263, 23.234], [1.311, 5.01, 22.869], [5.799, 5.312, 15.192], [9.215, 3.275, 19.719], [9.622, 4.526, 17.254], [5.312, 1.519, 21.297], [5.312, 8.513, 21.295], [7.716, 6.763, 23.29], [2.458, 6.763, 23.296], [4.19, 10.261, 19.606], [8.031, 8.512, 21.471], [10.559, 1.516, 21.277], [3.96, 3.152, 19.695], [9.874, 8.758, 17.415], [10.56, 8.517, 21.279], [4.143, 1.587, 17.595], [6.401, 3.252, 18.791], [6.568, 8.51, 22.874], [6.595, 6.764, 16.238], [7.715, 3.264, 23.292], [1.311, 8.514, 22.867], [4.259, 6.914, 19.576], [3.9, 10.266, 21.779], [5.271, 10.266, 23.251], [6.14, 8.228, 14.915], [2.456, 10.264, 23.3], [2.701, 3.116, 17.898], [9.355, 6.766, 19.661], [5.412, 1.612, 19.196], [9.111, 1.438, 17.641], [10.518, 6.764, 23.233], [5.271, 6.765, 23.255], [0.654, 7.024, 15.116], [5.567, 8.69, 19.07], [2.64, 10.099, 15.842], [9.633, 8.134, 15.445], [3.698, 4.935, 17.911], [10.193, 4.965, 19.042], [9.148, 3.264, 21.759], [10.357, 1.703, 19.106], [2.784, 1.515, 21.484], [10.559, 5.011, 21.281], [9.753, 3.638, 14.151], [2.786, 8.517, 21.486], [5.31, 5.018, 21.296], [2.094, 3.846, 16.093], [10.515, 10.269, 23.233], [8.031, 1.512, 21.481], [6.677, 10.572, 18.923], [8.316, 10.086, 17.678], [3.759, 4.714, 14.711], [4.364, 8.652, 17.47], [8.988, 8.44, 13.608], [1.61, 1.577, 14.56], [8.518, 6.575, 15.828], [6.342, 6.025, 18.085], [10.737, 4.973, 15.548], [7.218, 9.774, 13.817], [1.57, 1.219, 18.099], [7.662, 3.143, 16.346], [2.002, 8.739, 18.575], [0.393, 9.382, 12.457], [5.176, 0.188, 13.811], [3.419, 1.17, 12.097], [4.013, 8.708, 14.92], [8.002, 6.052, 13.275]]}, "notes_on_the_results": {"known_limit": "Where our DFT code holds a lanthanide's 4f shell in the core, it uses pslibrary's PAW files with an added f projector. That projector was set by agreement with VASP, so a repeat in VASP isn't wholly independent. "}, "run_times": ["melt and quench of 2 cells with the learned potential PET-MAD, 64 runs (160 atoms): 2,707 to 10,926 s each on 4 vCPUs (AMD EPYC, Intel Xeon).", "r²SCAN relaxation in our DFT code, 126 runs (160 atoms): 123 to 1,698 s each on 16 vCPUs (AMD EPYC, Intel Xeon).", "HSE06 single point in our DFT code, 4 runs (160 atoms): 469 to 783 s each on 16 vCPUs (AMD EPYC, Intel Xeon)."]}